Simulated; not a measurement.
{"fragment": "SiN(CH3)2", "formula": "SiC2H6N", "face": "δ-Ni₂Si(100)", "about": "Part of a network of reactions for the thermal atomic layer deposition of Ni2Si on itself. The slab was cut from the crystal at rev-vdW-DF2's lattice (a = 5.016, b = 3.715, c = 7.040 Å), and is 6.9 Å thick, with its lowest 44% of atoms held and Ni outermost. In rev-vdW-DF2 it had the lowest surface energy, by only 1 to 3%, of 57 endings of 9 low-index faces that aren't polar, each in its smallest cell, at chemical potentials midway between those of the film's equilibria with its two neighbouring solids. In rev-vdW-DF2's tests of this slab with Cl, CO and an adatom, a finer k-mesh than the energies' moved an energy of adsorption by up to 0.007 eV (0.5%), a wider cell (where the site was the same) by 0.009 eV (0.7%), and more held layers by 0.07 eV (5.0%), where the percentages are of those energies' mean size. The film is taken to be this form of the crystal, though it may grow in another, or be amorphous.", "method": "Plane-wave PAW DFT. rev-vdW-DF2 made the structures and vibrations, from starts that learned potentials proposed, and r²SCAN+rVV10, optB88-vdW and RPBE are single points on those structures. optB88-vdW is close kin to rev-vdW-DF2, so their agreement shows little, and RPBE has no dispersion, so it binds large fragments too weakly. A star marks what is adsorbed. Each fragment is alone in its cell on a clean face, where a film that grows is crowded and rough. Energies are electronic, with no zero-point energy unless they say so. The slab is Ni48Si24, with its lowest 32 atoms held, in a cell of 1.05 nm² by 25 Å, with a dipole correction. Its k-mesh is 2×2 shifted for structures and 3×3 for energies, which are extrapolated from a Gaussian smearing of 0.2 eV. Each energy had a search for lower electronic states. rev-vdW-DF2's also tested for a magnet, and the other methods have spin only where it found one. Free molecules and solids were relaxed in rev-vdW-DF2 too, in cells and meshes of their own, and each method has one cutoff for them and the slab. Atoms count as bonded within 1.22 times the sum of their covalent radii plus 0.1 Å, and hollows of different stacking aren't told apart. Wavenumbers are with the slab held still, so by the reduced mass the stretch of a bond to one of its atoms is too low, by up to about half where that atom is much the lighter.", "search": "The learned potential PET-MAD relaxed 112 starts, which were made by docking it at random sites. It then tried 64 changes to the lowest. Another learned potential relaxed 144 more starts. DFT relaxed 5 of the proposed structures.", "known_errors": ["Against 9 binding energies of H, O and small molecules on Ru, Rh and Ir, derived from measurements, the mean absolute error was 0.33 eV (29% of the mean size) in rev-vdW-DF2, 0.49 (43%) in r²SCAN+rVV10, 0.33 (29%) in optB88-vdW and 0.29 (25%) in RPBE. In rev-vdW-DF2, all of them were too strong. RPBE's error is mostly that of NH₃ and two alkanes, which it binds too weakly or not at all. In rev-vdW-DF2, 7 differences between them of over 0.2 eV (0.61 on average) were 25% off, and 100% had the right sign. So rev-vdW-DF2 missed our pass mark (0.2 eV and 25%, with differences under 50% off and 85% right in sign). Trends between faces are barely tested. No measured case had a halogen, a precursor or a large ligand, or was on Mo or a compound.", "A random 75 early fragments were searched again, about three times as hard and from another seed. In rev-vdW-DF2 that found a state over 0.1 eV lower (3% of a mean formation energy) in 6 of them, by at most 0.8 eV. The larger ones among them had had about 50 to 65 starts on PET-MAD, where later ones have 112."], "formation_energy_eV": {"reaction": "2 CH4(g) + NH3(g) + SiH4(g) → SiN(CH3)2* + 4.5 H2(g)", "rev-vdW-DF2": 0.2, "r²SCAN+rVV10": 0.32, "optB88-vdW": 0.28, "RPBE": 1.4, "range": "1.20 eV, 218% of their mean size (0.12 eV without RPBE)", "signs": "agree"}, "in_rev-vdW-DF2": {"bonded": "Si to 3 Ni and 1 Si", "bonds_to_the_slab_Å": {"Si10–Ni(s)": [2.23, 2.23, 2.54], "Si10–Si(s)": [2.75]}, "own_bonds_Å": {"C1–N5": 1.46, "N5–C6": 1.46, "N5–Si10": 1.72}, "bader_charge_e": 0.49, "bader_charges_e": {"C1": 0.34, "N5": -1.44, "C6": 0.34, "Si10": 1.18}, "work_function_eV": {"clean": 4.95, "with_it": 4.4}, "d_band_centre_of_the_bonded_atoms_when_clean_eV": -1.52, "largest_move_of_a_slab_atom_Å": 0.11, "wavenumbers_cm-1": "41 66 87 123 177 204 211 229 295 355 385 668 967 1041 1070 1119 1152 1261 1388 1412 1420 1433 1436 1458 2887 2890 2940 2944 3009 3011", "poses_and_their_eV_above_it_on_the_structures_mesh": [["Si to 3 Ni and 1 Si", 0.0], ["Si to 3 Ni and 3 Si", 0.02], ["N to 1 Ni; Si to 4 Ni and 1 Si", 0.15]], "structure_Å": "C1 0.00 0.00 2.94; H2 -0.69 -0.83 2.71; H3 0.98 -0.24 2.52; H4 0.10 0.08 4.04; N5 -0.50 1.25 2.38; C6 -1.77 1.67 2.94; H7 -1.70 1.78 4.04; H8 -2.56 0.93 2.71; H9 -2.08 2.64 2.52; Si10 0.30 2.10 1.12; Ni(s) 0.15 1.93 -1.41; Si(s) 1.71 3.58 -0.71; Ni(s) -0.53 3.85 0.03; Ni(s) 2.09 1.36 0.03"}, "run_times": ["a search for a fragment's poses with the learned potential PET-MAD (82 atoms): 638 s on 16 vCPUs (Intel Xeon).", "relaxations with a learned potential, and not DFT (82 atoms): 24 s on one shared H100.", "rev-vdW-DF2 relaxation of a slab, 6 runs (72 to 82 atoms): 23 to 201 s each on 16 vCPUs (AMD EPYC, Intel Xeon).", "rev-vdW-DF2 single point on a slab, with a search for lower electronic states, 4 runs (72 to 82 atoms): 17 to 251 s each on 16 vCPUs (AMD EPYC).", "r²SCAN+rVV10 single point on a slab, with a search for lower electronic states, 2 runs (72 to 82 atoms): 100 to 163 s each on 16 vCPUs (AMD EPYC).", "optB88-vdW single point on a slab, with a search for lower electronic states, 2 runs (72 to 82 atoms): 37 to 93 s each on 16 vCPUs (AMD EPYC).", "RPBE single point on a slab, with a search for lower electronic states, 2 runs (72 to 82 atoms): 30 to 95 s each on 16 vCPUs (AMD EPYC, Intel Xeon).", "rev-vdW-DF2 force constants of an adsorbate by finite differences in the DFT code, 2 runs (82 atoms): 443 to 458 s each on 16 vCPUs (AMD EPYC)."]}